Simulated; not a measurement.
{"molecule": "NbH5", "what": "How niobium pentahydride ionises, takes up an electron and breaks into ions, in the gas", "formula": "H5Nb", "about": "Each species is calculated as one molecule in vacuum, in its lowest form found. Molecules are chosen to fill series, and some have never been made.", "series": ["The ions of MH5, in the gas", "The ions of NbX5, in the gas", "The ions of NbHₙ, in the gas", "Ions by the loss of H from MH5, in the gas", "Ions by the loss of X from NbX5, in the gas", "Ions by the loss of H from NbHₙ, in the gas"], "method": {"program": "PySCF 2.15.1, with density fitting. Our own code converges most of its orbitals, by direct minimisation, moves the atoms, and does some of its sums in a faster order.", "structures": "Relaxed in ωB97X-D3(BJ) and def2-TZVP (def2-SVP on C and H past 12 atoms), with core potentials beyond Kr, and with diffuse s and p functions for an anion. Differences of its forces gave the harmonic vibrations. Hirshfeld's charges and spins rest on spherical, spin-restricted Hartree–Fock atoms in their ground configurations, with fractional fillings.", "search": "A neutral's shapes, conformers and spins were searched with the learned potential OrbMol-v2, and then with DFT. Each ion was relaxed in its likely spins, first in def2-SVP, from the neutral's structure, from forms that the potential proposed and, with up to 8 atoms, from stretched and bent ones. It's the lowest form that any start reached, even if its bonds changed. Other isomers weren't searched for, and may lie lower.", "energies": "Differences of single points on those structures, with all electrons and scalar relativity (X2C), in x2c-TZVPPall with diffuse s, p and d functions (on H, x2c-TZVPall with a diffuse s). Each electronic state is the lowest found in ωB97X-D3(BJ), and the other methods start from it. Open shells are unrestricted, and so is a singlet where that was found to lower it. The main method is ωB97M-V, whose VV10 term is added after convergence, and B2GP-PLYP is a double hybrid. Each species has the spin that is lowest in ωB97M-V, unless all three other functionals put another lower. PBE0, and r²SCAN more so, tend to spread a hole or an extra electron too widely, which makes such ions too stable. An anion counts only if it holds its electron, in ωB97M-V and at its own structure, since the energy of one that doesn't depends on the basis.", "CCSD(T)": "On BHandHLYP's determinant of the same state, in x2c-QZVPPall with diffuse s to f functions (on H, x2c-TZVPPall with diffuse s and p). The empty orbitals are cut to the natural ones with fillings over about 10⁻⁴, and MP2 adds the rest. The valence is correlated, with the outer core of groups 1 to 12 and the filled d shell of groups 13 and 14. It isn't extrapolated to a complete basis.", "shared_terms": "Every method's value includes the same spin–orbit shift, from two-component X2C with Boettger's screening, in a split-valence basis, with 30% exact and 70% non-collinear Slater exchange, whose spin part is scaled where a transition metal's spin would otherwise change. In tests that scaling itself lowered a state by up to 0.14 eV (2% of an ionisation energy), and which states had it isn't recorded. The shift can also miss much of a degenerate level's lowering, which matters most in small radicals of heavy metals. Adiabatic values and thresholds are for 0 K, with the same unscaled zero-point energies. Vertical ones have none. An affinity is positive where the anion lies below the neutral.", "neutrals_whose_search_was_refined_in_PBE0-D3(BJ)_in_dft": ["NbH5", "NbH4"]}, "checks_against_measurements": ["On 24 measured vertical ionisation energies of transition metals' compounds (d⁰ and d¹⁰ halides and oxides, metallocenes and two carbonyls), ωB97M-V is off by a mean of 0.22 eV (2.3%), which passes the limit of 5% that was set beforehand, as do its trends. It had no case like this one, so this counts as unchecked.", "On 23 measured adiabatic ionisation energies of transition metals' compounds (small oxides, carbonyls, Cp compounds and three monofluorides), ωB97M-V is off by a mean of 0.22 eV (2.9%), which passes the limit of 5% that was set beforehand, as do its trends. It had no case like this one, so this counts as unchecked.", "On 36 measured adiabatic electron affinities of transition metals' compounds (mostly oxides and carbonyls, with only two halides), ωB97M-V is off by a mean of 0.20 eV (9.8%), which passes the limit of 12% that was set beforehand, as do its trends. It had no case like this one, so this counts as unchecked.", "On 14 measured vertical detachment energies (two thirds of them of metal halides' closed-shell anions), ωB97M-V is off by a mean of 0.13 eV (2.7%), but that is too few to judge. It gave no value for 1 more. Its mean signed error is -2.0%, and its largest is 0.22 eV. Its differences between related molecules are 17% off, and 5 of the 5 that are clearly not zero have the right sign. The other methods' mean errors are PBE0-D3(BJ) 11.1% on 14, r²SCAN-D4 15.0% on 14, B2GP-PLYP-D3(BJ) 5.4% on 14, CCSD(T) 1.2% on 14.", "On 16 measured thresholds of dissociative ionisation (of halomethanes, three hydrides and three carbonyls), ωB97M-V is off by a mean of 0.25 eV (2.1%), which passes the limit of 3% that was set beforehand, as do its trends. It had no case like this one, so this counts as unchecked.", "Vertical affinities and the other thresholds have no check of their own."], "check_of_the_search": "120 of these molecules, of up to 25 atoms, were drawn at random and calculated again from other starts, with twice the search. Of 63 main-group ones, 59 kept their ionisation energies and adiabatic affinity within 0.05 eV (about 0.5% of an ionisation energy), and in 1 a value changed by over 0.2 eV or only one search found the ion. Of 57 with a transition metal, 54 kept their ionisation energies and adiabatic affinity within 0.05 eV (about 0.5% of an ionisation energy), and in none a value changed by over 0.2 eV or only one search found the ion.", "check_in_a_second_code": "Psi4 1.11 repeated ωB97M-V's single points for 56 small molecules drawn at random, from its own first guess and with no search for the electronic state. Of 99 adiabatic ionisation energies and affinities, 88 agree within 0.02 eV (about 0.2% of an ionisation energy, or 1% of an affinity), and 9 differ by over 0.1 eV. In 8 of those Psi4's total energies are the higher, as they would be if it stopped in a higher state. The median difference is 0.3 meV. ", "ionisation": {"vertical_ionisation_energy": {"eV": {"ωB97M-V": 11.17, "PBE0-D3(BJ)": 10.99, "r²SCAN-D4": 10.9, "B2GP-PLYP-D3(BJ)": 11.17, "CCSD(T)": 11.13}, "agreement": "They agree on its sign, and span 0.27 eV (2% of ωB97M-V's).", "of_which_eV": {"spin–orbit": -0.03}}, "adiabatic_ionisation_energy": {"the_ion_is": "rearranged", "eV": {"ωB97M-V": 7.71, "PBE0-D3(BJ)": 7.7, "r²SCAN-D4": 7.87, "B2GP-PLYP-D3(BJ)": 7.75, "CCSD(T)": 7.83}, "agreement": "They agree on its sign, and span 0.17 eV (2% of ωB97M-V's).", "of_which_eV": {"zero-point": 0.14, "spin–orbit": -0.01}}, "the_ion's_relaxation_from_the_neutral's_structure_in_ωB97M-V_eV": -3.63, "the_orbital_that_is_emptied_in_ωB97M-V": {"percent_on": {"H 1s": 57, "Nb 4d": 39}, "rms_radius_Å": 1.5, "without_that_electron_it_is_a": "doublet"}, "notes": ["NbH5⁺ has 2 new H–H contacts at a bonding distance (0.87, 0.88 Å).", "A spectrum is unlikely to show the adiabatic value, since that form is so unlike the neutral, and a barrier may lie between them."]}, "attachment": {"vertical_electron_affinity": {"eV": {"ωB97M-V": 1.43, "PBE0-D3(BJ)": 1.43, "r²SCAN-D4": 1.41, "B2GP-PLYP-D3(BJ)": 1.37, "CCSD(T)": 1.44}, "agreement": "They agree on its sign, and span 0.07 eV (5% of ωB97M-V's).", "of_which_eV": {"spin–orbit": 0.0}}, "adiabatic_electron_affinity": {"eV": {"ωB97M-V": 1.75, "PBE0-D3(BJ)": 1.71, "r²SCAN-D4": 1.7, "B2GP-PLYP-D3(BJ)": 1.63, "CCSD(T)": 1.72}, "agreement": "They agree on its sign, and span 0.12 eV (7% of ωB97M-V's).", "of_which_eV": {"zero-point": 0.11, "spin–orbit": 0.0}}, "anion's_vertical_detachment_energy": {"eV": {"ωB97M-V": 1.95, "PBE0-D3(BJ)": 1.9, "r²SCAN-D4": 1.9, "B2GP-PLYP-D3(BJ)": 1.83, "CCSD(T)": 1.86}, "agreement": "They agree on its sign, and span 0.12 eV (6% of ωB97M-V's).", "of_which_eV": {"spin–orbit": 0.0}}, "the_ion's_relaxation_from_the_neutral's_structure_in_ωB97M-V_eV": -0.21, "the_extra_electron's_orbital_in_the_relaxed_anion_in_ωB97M-V": {"percent_on": {"Nb 4d": 99}, "rms_radius_Å": 1.3, "without_that_electron_it_is_a": "singlet"}}, "breaking": {"a_threshold_is": "The least energy that an electron has to bring, for two parts at rest in their lowest forms. An ion can appear later than that, since no barrier or rate of breaking is calculated, and attachment happens only at the molecule's resonances, which aren't calculated either. A negative threshold means that the step gives out energy. To break a bond into neutrals or an ion pair, an electron usually has to excite the molecule first, which can take several eV more than the energy given. Only the breaks that are listed were calculated, and another, such as one within a ligand or the loss of H2 or HX, may need less.", "breaks": [{"parts": [{"species": "NbH4", "name": "niobium tetrahydride", "spins": {"NbH4": "doublet", "NbH4⁺": "triplet", "NbH4⁻": "triplet"}, "in_ωB97M-V_eV": {"adiabatic ionisation energy, to NbH4⁺ (rearranged)": 7.71, "adiabatic electron affinity": 1.74}, "notes": ["NbH4⁺ has 2 new H–H contacts at a bonding distance (0.89 Å).", "In the search's def2-SVP, the lowest form with the neutral's bonds is a singlet 0.5 eV higher, which may not be a minimum."]}, {"species": "H", "name": "hydrogen atom", "spins": {"H": "doublet", "H⁺": "singlet", "H⁻": "singlet"}, "in_ωB97M-V_eV": {"adiabatic ionisation energy": 13.45, "adiabatic electron affinity": 0.76}}], "thresholds": [{"bond dissociation energy at 0 K": "NbH5 → NbH4 + H", "eV": {"ωB97M-V": 2.32, "PBE0-D3(BJ)": 2.27, "r²SCAN-D4": 2.39, "B2GP-PLYP-D3(BJ)": 2.3, "CCSD(T)": 2.39}, "agreement": "They agree on its sign, and span 0.12 eV (5% of ωB97M-V's).", "of_which_eV": {"zero-point": -0.22, "spin–orbit": 0.0}}, {"dissociative ionisation": "e⁻ + NbH5 → NbH4⁺ (rearranged) + H + 2 e⁻", "eV": {"ωB97M-V": 10.02, "PBE0-D3(BJ)": 9.88, "r²SCAN-D4": 10.16, "B2GP-PLYP-D3(BJ)": 9.97, "CCSD(T)": 10.16}, "agreement": "They agree on its sign, and span 0.28 eV (3% of ωB97M-V's).", "of_which_eV": {"zero-point": -0.06, "spin–orbit": -0.03}, "dissociation_energy_of_NbH5⁺_into_these_in_ωB97M-V_eV": 2.31}, {"dissociative ionisation": "e⁻ + NbH5 → NbH4 + H⁺ + 2 e⁻", "eV": {"ωB97M-V": 15.77, "PBE0-D3(BJ)": 15.91, "r²SCAN-D4": 16.0, "B2GP-PLYP-D3(BJ)": 15.87, "CCSD(T)": 15.99}, "agreement": "They agree on its sign, and span 0.23 eV (1% of ωB97M-V's).", "of_which_eV": {"zero-point": -0.22, "spin–orbit": 0.0}, "dissociation_energy_of_NbH5⁺_into_these_in_ωB97M-V_eV": 8.06}, {"dissociative attachment": "e⁻ + NbH5 → NbH4⁻ + H", "eV": {"ωB97M-V": 0.57, "PBE0-D3(BJ)": 0.53, "r²SCAN-D4": 0.6, "B2GP-PLYP-D3(BJ)": 0.65, "CCSD(T)": 0.66}, "agreement": "They agree on its sign, and span 0.13 eV (23% of ωB97M-V's).", "of_which_eV": {"zero-point": -0.31, "spin–orbit": 0.0}, "dissociation_energy_of_NbH5⁻_into_these_in_ωB97M-V_eV": 2.32}, {"dissociative attachment": "e⁻ + NbH5 → NbH4 + H⁻", "eV": {"ωB97M-V": 1.56, "PBE0-D3(BJ)": 1.69, "r²SCAN-D4": 1.71, "B2GP-PLYP-D3(BJ)": 1.79, "CCSD(T)": 1.67}, "agreement": "They agree on its sign, and span 0.23 eV (15% of ωB97M-V's).", "of_which_eV": {"zero-point": -0.22, "spin–orbit": 0.0}, "dissociation_energy_of_NbH5⁻_into_these_in_ωB97M-V_eV": 3.3}, {"ion pair": "e⁻ + NbH5 → NbH4⁺ (rearranged) + H⁻ + e⁻", "eV": {"ωB97M-V": 9.26, "PBE0-D3(BJ)": 9.3, "r²SCAN-D4": 9.48, "B2GP-PLYP-D3(BJ)": 9.46, "CCSD(T)": 9.44}, "agreement": "They agree on its sign, and span 0.22 eV (2% of ωB97M-V's).", "of_which_eV": {"zero-point": -0.06, "spin–orbit": -0.03}}]}], "notes": ["In ωB97M-V the lowest dissociative ionisation here is e⁻ + NbH5 → NbH4⁺ (rearranged) + H + 2 e⁻, at 10.02 eV. It's the lowest in the other methods too.", "Of the thresholds given, the lowest whose ion keeps its own bonds is e⁻ + NbH5 → NbH4 + H⁺ + 2 e⁻, at 15.77 eV.", "In ωB97M-V the lowest dissociative attachment here is e⁻ + NbH5 → NbH4⁻ + H, at 0.57 eV. It's the lowest in the other methods too."]}, "structures": [{"species": "NbH5", "spin": "singlet", "in_ωB97X-D3(BJ)": {"parts": [{"part": "Nb", "count": 1, "Hirshfeld_charge_e": 0.7}, {"part": "H", "count": 4, "distances_Å": {"Nb–H": 1.731}, "Hirshfeld_charge_e": -0.13}, {"part": "H", "count": 1, "distances_Å": {"Nb–H": 1.778}, "Hirshfeld_charge_e": -0.18}], "angles_degrees": {"H–Nb–H": [74, 76, 78, 119, 120, 121]}, "zero_point_energy_eV": 0.848, "harmonic_wavenumbers_cm⁻¹": "156 163 662 776 777 837 851 1813 1843 1918 1919 1965", "atoms_Å": "Nb 0.000 0.000 0.000; H 1.363 0.658 0.839; H -0.346 0.461 -1.638; H -0.384 1.684 0.181; H -1.010 -1.224 0.802; H 1.402 -0.500 -0.883"}}, {"species": "NbH5⁺", "spin": "doublet", "⟨S²⟩_in_ωB97M-V": 0.76, "starts_relaxed": {"by the learned potential": 20, "by DFT": 8}, "in_ωB97X-D3(BJ)": {"parts": [{"part": "Nb", "count": 1, "Hirshfeld_charge_e": 0.95, "Hirshfeld_spin": 0.94}, {"part": "H", "count": 4, "distances_Å": {"Nb–H": 1.846}, "Hirshfeld_charge_e": 0.04, "Hirshfeld_spin": 0.02}, {"part": "H", "count": 1, "distances_Å": {"Nb–H": 1.719}, "Hirshfeld_charge_e": -0.1, "Hirshfeld_spin": 0.01}], "angles_degrees": {"H–Nb–H": [27, 57, 74, 84, 105, 109, 111]}, "zero_point_energy_eV": 0.991, "harmonic_wavenumbers_cm⁻¹": "311 456 726 765 869 952 1059 1755 1768 1950 2625 2748", "atoms_Å": "Nb 0.000 0.000 0.000; H 1.675 0.590 0.505; H 0.948 -1.041 -1.198; H 1.141 0.963 1.095; H -0.110 -1.612 0.588; H 1.562 -0.585 -0.791"}}, {"species": "NbH5⁻", "spin": "doublet", "⟨S²⟩_in_ωB97M-V": 0.76, "starts_relaxed": {"by the learned potential": 20, "by DFT": 8}, "in_ωB97X-D3(BJ)": {"parts": [{"part": "Nb", "count": 1, "Hirshfeld_charge_e": 0.2, "Hirshfeld_spin": 0.95}, {"part": "H", "count": 1, "distances_Å": {"Nb–H": 1.768}, "Hirshfeld_charge_e": -0.2, "Hirshfeld_spin": -0.01}, {"part": "H", "count": 2, "distances_Å": {"Nb–H": 1.842}, "Hirshfeld_charge_e": -0.26, "Hirshfeld_spin": 0.01}, {"part": "H", "count": 2, "distances_Å": {"Nb–H": 1.811}, "Hirshfeld_charge_e": -0.24, "Hirshfeld_spin": 0.02}], "angles_degrees": {"H–Nb–H": [67, 102, 103, 112, 124, 134]}, "zero_point_energy_eV": 0.741, "harmonic_wavenumbers_cm⁻¹": "178 306 373 621 689 733 925 1558 1560 1584 1645 1776", "atoms_Å": "Nb 0.000 0.000 0.000; H 1.390 0.788 0.757; H -0.559 0.330 -1.724; H -0.447 1.523 0.872; H -1.060 -1.250 0.839; H 1.547 -0.903 -0.262"}}], "run_times": ["ωB97X-D3(BJ) relaxations of a neutral species, with its vibrations, and its single points in four functionals and with spin–orbit coupling, and its ions at that structure, its Hartree–Fock orbitals and its dipole in small fields, in PySCF, 3 runs (1 to 6 atoms): 6 to 171 s each on 4 vCPUs (AMD EPYC).", "CCSD(T) in a quadruple-zeta basis, in PySCF, 9 runs (1 to 6 atoms): 4 to 91 s each on 4 vCPUs (AMD EPYC).", "search over the ions' shapes, conformers and spins, with the learned potential OrbMol-v2, 2 runs (5 to 6 atoms): 22 to 31 s each on 4 vCPUs (AMD EPYC, Intel Xeon).", "ωB97X-D3(BJ) relaxations of a cation, with its vibrations, and its single points in four functionals and with spin–orbit coupling, in PySCF, 3 runs (1 to 6 atoms): 4 to 335 s each on 4 vCPUs (AMD EPYC).", "ωB97X-D3(BJ) relaxations of an anion, with its vibrations, and its single points in four functionals and with spin–orbit coupling, in PySCF, 3 runs (1 to 6 atoms): 4 to 241 s each on 4 vCPUs (AMD EPYC)."]}